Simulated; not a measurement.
{"formula": "Ba2LaMoO6", "space_group": "P2_1/c", "property": "electric field gradients and quadrupole couplings", "method": {"name": "r²SCAN+U (U = 2.7 eV on Mo)", "program": "dft", "known_error": "In our tests on 74 crystals, none a known magnet or with a U, 83 quadrupole couplings lay typically 10% from the measured ones, but small ones can be far off, and in four salts with nearly degenerate d orbitals Fe's Mössbauer splittings were mostly 1.6 to 3 times too large."}, "notes": ["The gradients are for atoms at rest. Vzz is the tensor's principal value of largest size. A coupling is the size of eQVzz/h, for the isotope's tabulated quadrupole moment Q (Stone, IAEA, INDC(NDS)-0833, 2021). A site's number counts its element's sites in the structure's order.", "The gradients are those of the magnetic state, whose order, uneven filling of the orbitals or slight distortion can give a site a gradient or an asymmetry that the structure's symmetry forbids. Where it makes a site's atoms differ, the largest is given. An NQR line leaves out the hyperfine field of that order, which would split it.", "The remaining notes are on the crystal's structure and ground state.", "The gap in r²SCAN+U may be too narrow, but a U on Mo or W can also open a gap in a crystal that is really a metal.", "r²SCAN+U can choose the wrong magnetic order, or give one to a crystal that really has none.", "A U can give moments to a compound with one d electron that really has none, as it does the metal SrVO₃, and VO₂, whose ions really pair."], "caution": "The crystal's structure or ground state is in some doubt; see the notes after the results.", "structure": {"cell": {"a": 6.107, "b": 6.054, "c": 10.586, "beta": 125.17}, "sites": [["Ba", "4e", 0.2518, 0.0155, 0.7494], ["La", "2a", 0, 0, 0], ["Mo", "2d", 0.5, 0, 0.5], ["O", "4e", 0.2113, 0.0076, 0.2703], ["O", "4e", 0.2775, 0.7065, 0.032], ["O", "4e", 0.3361, 0.246, 0.5307]], "relaxed_in": "r²SCAN+U (U = 2.7 eV on Mo)", "starting_structure": "a calculated one from the Alexandria database"}, "values": {"sites": {"Ba": {"Vzz_1e21_V_per_m2": -7.09, "asymmetry": 0.37, "isotope": "137Ba", "quadrupole_coupling_size_MHz": 40.5, "highest_NQR_line_MHz": 20.7}, "La": {"Vzz_1e21_V_per_m2": 8.11, "asymmetry": 0.38, "Vzz_axis": "towards a neighbouring O", "isotope": "139La", "quadrupole_coupling_size_MHz": 40.4, "highest_NQR_line_MHz": 8.53}, "Mo": {"Vzz_1e21_V_per_m2": 7.82, "asymmetry": 0.27, "isotope": "95Mo", "quadrupole_coupling_size_MHz": 4.16, "highest_NQR_line_MHz": 1.23}, "O1": {"Vzz_1e21_V_per_m2": -1.85, "asymmetry": 0.73, "isotope": "17O", "quadrupole_coupling_size_MHz": 1.15, "highest_NQR_line_MHz": 0.318}, "O2": {"Vzz_1e21_V_per_m2": -1.82, "asymmetry": 0.64, "isotope": "17O", "quadrupole_coupling_size_MHz": 1.13, "highest_NQR_line_MHz": 0.316}, "O3": {"Vzz_1e21_V_per_m2": -0.73, "asymmetry": 0.75, "isotope": "17O", "quadrupole_coupling_size_MHz": 0.45, "highest_NQR_line_MHz": 0.124}}}, "ground_state": {"method": "r²SCAN+U", "program": "dft", "energy_above_hull_meV_per_atom": 19, "magnetic_order": "ferromagnetic"}, "notes_on_the_results": {"notes": ["The remaining notes are on the crystal's structure and ground state.", "The electrons with a U may settle in several states, and this is the lowest that a search found in this cell."]}, "run_times": {"this_property": ["r²SCAN+U single point with electric field gradients (20 atoms, 120 k-points, spin-polarised): 37 s on 16 vCPUs (AMD EPYC)."]}}